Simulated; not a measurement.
{"formula": "SiS2", "space_group": "Ibam", "property": "relaxed structure and ground state", "method": {"name": "r²SCAN", "program": "VASP 6.6.1", "in_general": "The crystal is relaxed with density functional theory in VASP, a plane-wave PAW code, using r²SCAN, a meta-GGA functional, with spin. DFT starts from a learned potential's guess (PET-MAD or PET-OMat) where that lies near the starting structure, and from the starting structure too where the guess goes far. A few collinear magnetic orders are tried wherever a moment survives, and the relaxation keeps the starting symmetry unless such an order lowers it. All this is at 0 K, for perfectly ordered crystals, without zero-point energy, spin–orbit coupling, a Hubbard U or long-range dispersion forces. VASP gives the energies, forces and stresses, and our own optimiser moves the atoms and the cell, with the stress corrected for the finite cutoff."}, "values": {"volume_Å3_per_atom": 26.54, "density_g_per_cm3": 1.92, "formation_energy_eV_per_atom": -0.76, "cohesive_energy_eV_per_atom": 4.27, "band_gap_eV": 3.31, "least_direct_gap_eV": 3.63, "magnetic_order": "none"}, "structure": {"cell": {"a": 5.785, "b": 9.928, "c": 5.545}, "sites": [["Si", "4a", 0, 0, 0.25], ["S", "8j", 0.1998, 0.1143, 0]], "relaxed_in": "r²SCAN", "starting_structure": "a measured one from the Crystallography Open Database", "before_relaxation": {"space_group": "Ibam", "cell": {"a": 5.6, "b": 9.55, "c": 5.53}, "sites": [["Si", "4a", 0, 0, 0.25], ["S", "8j", 0.208, 0.119, 0]]}}, "measured": ["Measured at an unlisted temperature: a = 5.600 Å, b = 9.550 Å and c = 5.530 Å (Zintl and Loosen, Zeitschrift für Physikalische Chemie, 1935; COD 1010272). Cells that old were often given in kX units, and so may be 0.2% too short. The relaxed volume is 7.7% larger. In the measured cell, the relaxed fractional coordinates put every atom within 0.07 Å of its measured place."], "notes_on_the_results": {"notes": ["Relaxed SiS₂: space group Ibam, 6 atoms in the primitive cell, 26.54 Å³ per atom, 1.92 g/cm³", "Neighbours: Si has 4 S at 2.13 Å [SiS₄ tetrahedron, angles 99 to 116°]. S has 2 Si at 2.13 Å (81° apart). The shortest Si–Si distance is 2.77 Å.", "The strongest bonds, judged by their lengths, form chains, and the shortest contact between those is S–S at 3.91 Å.", "Formation energy: −0.760 eV per atom, from Si (space group Fd-3m) and orthorhombic S₈ (space group Fddd).", "Cohesive energy: 4.27 eV per atom, from free atoms. The elements' own are Si 4.67, S 2.93. These all leave out spin–orbit coupling, which usually lowers a free atom's energy more than a bound one's, and so would probably lower the crystal's cohesive energy by up to about 0.02 eV per atom.", "Magnetism: no moments survive from a start with parallel spins.", "Band gap (r²SCAN): 3.31 eV, indirect, from a point near k = (0.56, 0, 0) to a point near k = (0, 1, 0.22). The least direct gap is 3.63 eV, at the zone-boundary point k = (0, 1, 0). Here k is in the reciprocal axes of the conventional cell."]}, "run_times": {"this_calculation": ["VASP, r²SCAN single point (6 atoms, 32 k-points, spin-polarised, light settings): 28 s on 4 vCPUs (Intel Xeon).", "The learned potential PET-OMat, finite-difference Hessian to precondition DFT's relaxation, 2 runs (6 atoms): 10 to 12 s each on 4 vCPUs (AMD EPYC).", "VASP, r²SCAN relaxation, 2 runs (6 atoms, 3 steps): 60 s (32 k-points) and 2.7 min (128 k-points) on 4 vCPUs (Intel Xeon).", "VASP, r²SCAN single point with band energies (6 atoms, 72 k-points, bands at 96 k-points): 2.5 min on 4 vCPUs (Intel Xeon).", "Together these used 28 vCPU-minutes."]}}